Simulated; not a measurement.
{"formula": "SrPtTeO6", "space_group": "P312", "property": "Raman spectrum", "method": {"name": "harmonic modes at Γ, from force constants, Born charges and Raman tensors by perturbation theory in r²SCAN, with Placzek's formula for a powder's areas at 532 nm and 300 K, off resonance", "program": "The DFT code, with our own scripts for the modes, their symmetries and their areas", "known_error": "In our tests on 40 insulators, half of 110 measured Raman lines were met within 1.4%, and nine in ten within 7%; the line of largest area was the one that is measured strongest in 8 of 10 crystals (whose spectra we took from memory), and no efficiency was set against a measured one."}, "notes": ["Strongest means of largest area. Widths aren't calculated, and a narrow line may stand taller.", "Only a few kinds of bond are examined in naming a mode's motion, so it may also stretch others.", "Stability away from Γ wasn't calculated.", "The values leave out spin–orbit coupling.", "The remaining notes are on the crystal's structure and ground state.", "In our tests on compounds of Rh, Ir, Pd, Pt or Au with oxygen or a halogen, the gap in r²SCAN was typically 30 to 50% narrower than HSE06's, which may itself be too wide."], "caution": "Some of these results are doubtful; see the notes after them.", "values": {"lines_allowed_by_symmetry": 11, "strongest_line_cm-1": 676, "strongest_line_percent_of_area": 60, "strongest_line_efficiency_1e-9_per_cm_per_sr": 510, "total_efficiency_1e-9_per_cm_per_sr": 860, "lines": [{"frequency_cm-1": 126, "symmetry": "E", "area_percent_of_strongest": "<1", "kinetic_energy_and_motion": "Sr 82%"}, {"frequency_cm-1": 227, "symmetry": "E", "area_percent_of_strongest": 7, "kinetic_energy_and_motion": "O 94%"}, {"frequency_cm-1": 296, "symmetry": "E", "area_percent_of_strongest": 11, "kinetic_energy_and_motion": "Te 50%, Pt 37%"}, {"frequency_cm-1": 322, "symmetry": "E", "area_percent_of_strongest": 3, "kinetic_energy_and_motion": "O 91%"}, {"frequency_cm-1": 327, "symmetry": "A1", "area_percent_of_strongest": 2, "kinetic_energy_and_motion": "O 100%"}, {"frequency_cm-1": 505, "symmetry": "E", "area_percent_of_strongest": 1, "kinetic_energy_and_motion": "O 89%; stretches Pt–O"}, {"frequency_cm-1": 579, "symmetry": "E", "area_percent_of_strongest": "<1", "kinetic_energy_and_motion": "O 96%; stretches Te–O"}, {"frequency_cm-1": 591, "symmetry": "E", "area_percent_of_strongest": 37, "kinetic_energy_and_motion": "O 99%; stretches Pt–O"}, {"frequency_cm-1": 594, "symmetry": "A1", "area_percent_of_strongest": "<1", "kinetic_energy_and_motion": "O 100%; stretches Pt–O"}, {"frequency_cm-1": 667, "symmetry": "E", "area_percent_of_strongest": 4, "kinetic_energy_and_motion": "O 95%; stretches Te–O"}, {"frequency_cm-1": 676, "symmetry": "A1", "area_percent_of_strongest": 100, "kinetic_energy_and_motion": "O 100%; stretches Te–O"}], "optical_modes_by_where_symmetry_allows_them": {"Raman": "3A1", "infrared": "5A2", "Raman and infrared": "8E"}, "mean_electronic_permittivity": 4.06}, "structure": {"cell": {"a": 5.232, "c": 5.404}, "sites": [["Sr", "1a", 0, 0, 0], ["Pt", "1d", "1/3", "2/3", 0.5], ["Te", "1f", "2/3", "1/3", 0.5], ["O", "6l", 0.3734, 0.01, 0.6998]], "relaxed_in": "r²SCAN", "starting_structure": "a calculated one, made by putting other elements into a structure from the Materials Project or the Crystallography Open Database and relaxing it with the learned potential PET-OMat"}, "ground_state": {"method": "r²SCAN", "program": "dft", "energy_above_hull_meV_per_atom": 0, "magnetic_order": "none"}, "notes_on_the_results": {"notes": ["In the vibration at 676 cm⁻¹, with the largest move of an atom taken as 0.1 Å, the first-order changes of length include +0.08 Å for Te–O (1.95 Å long), +0.05 Å for Pt–O (2.01 Å long) and −0.10 Å for Sr–O (2.52 Å long).", "With a least direct gap of only 2.82 eV in r²SCAN, the Raman strengths are rough, and in our test a gap of 1.2 eV gave ZnO the wrong strongest line. They grow fast as a gap narrows, so any error in the gap shows in them, and a laser of 2.33 eV that is near the real gap, or above it, gives other strengths, by resonance.", "Polar modes are given at their transverse frequencies, with only the Raman area that is scattered within about 15 cm⁻¹ of those. Their longitudinal and oblique waves scatter at other frequencies, up to 684 cm⁻¹, and are left out of the lines, the total and the shares."]}, "run_times": {"this_property": ["r²SCAN DFPT Γ-point phonons, permittivity and Born charges with their ground state (9 atoms, 5×5×5 k-mesh, further k-points of its own for the field's response): 22 s on 16 vCPUs (AMD EPYC).", "r²SCAN DFPT Raman tensors and χ⁽²⁾ with their ground state (9 atoms, 5×5×5 k-mesh, further k-points of its own for the field's response): 21 s on 16 vCPUs (AMD EPYC).", "Together these used 11 vCPU-minutes."]}}